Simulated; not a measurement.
{"property": "capture of carriers at a defect's level", "host": "diamond", "formula": "C", "space_group": "Fd-3m", "defect": "Pd on a site of C", "symbol": "Pd_C", "level": "(0/-1)", "series": ["Capture at the levels of Pd_C in diamond", "Capture at the (0/-1) level of Pd_C in diamond, alone and with a neighbouring defect", "Capture at the (0/-1) level of defects on a site of C in diamond", "Capture at the (0/-1) level of Pd on a group-IV site, in several hosts"], "method": "Every value is calculated by DFT, and not measured, in our plane-wave PAW DFT code. Each is under its method's name: the screened hybrid HSE06; DD-r²SCAN, which is r²SCAN with a share of 1/ε∞ = 0.173 of unscreened exact exchange; the middle-range hybrid HISS; or plain r²SCAN, whose gap is too narrow. The cell has 216 sites, on r²SCAN's lattice, with a shifted 2×2×2 k-mesh and smooth cutoffs centred on 390 eV (HSE06, DD-r²SCAN, HISS and r²SCAN). Each charge's start came from a search of many sites, shapes and spins in r²SCAN and HSE06. HSE06 relaxed those starts. To find two states that a downhill path joins, one charge's structure is then given the other charge and relaxed. Each method relaxed both states at those spins, and followed each along the line through the minima, with closed shells kept unpolarised. Lower electronic states were searched for at both minima's structures, and not at the other points. The points take a looser SCF tolerance than the default, which moved a test's energy by under 0.2 meV. Where the carrier leaves its orbital on the defect, the difference of the two curves is extended as a straight line. Levels have Kumagai and Oba's correction (Phys. Rev. B 89, 195205), and count from that method's own band edges. Cross-sections follow Alkauskas, Yan and Van de Walle (Phys. Rev. B 90, 075202), on each method's anharmonic curves. All take HSE06's electron–phonon coupling with the bands within 26 meV of the edge, uncorrected for the cell's charge, and a point charge's Sommerfeld factor at HSE06's harmonic mean mass. That analysis is by our own code. There is no spin–orbit coupling, dispersion term, vibrational entropy or narrowing of the gap by vibrations.", "lab_check": {"result": "This kind missed most of the marks that were set before it was compared with measurements. Only its levels passed. The figures are HSE06's, mostly for Si, Ge and GaN, and no gate oxide or silicon nitride was checked.", "levels": "Passed in HSE06 and DD-r²SCAN, and missed in the other two. 55 of 57 were found, and missed by 0.13 eV on average (10% of the gap), and by up to 0.67. DD-r²SCAN's missed by 0.13, HISS's by 0.18 and r²SCAN's by 0.28. Differences within a host missed by 0.14 eV, which is 90% of their mean size, though those over 0.2 eV had the right sign in 93% of pairs. The only three in oxides (Ga₂O₃ and ZnO) were all about 0.4 eV too shallow (34 to 71% of their depth). HSE06's gaps of GaN and AlN are 8% too narrow, and the other hybrids' 5 to 16% too wide. Oxides' gaps may be further off.", "relaxation_energies": "Missed. 20 were too large by 0.17 eV on average (53% of the measured mean), as an offset and not a factor, and the other hybrids' were larger still. In GaN about 0.07 eV of that comes from how the measured ones are defined. Changes within a host were good to 28%, and those over 0.1 eV had the right sign in 96% of pairs. Ten phonon energies were 37% too low, largely as they leave out the ions beyond the cell.", "light": "Missed. All 16 energies were too low, by 0.45 eV on average (17%; DD-r²SCAN's missed by 12% and HISS's by 11%) and by up to 1.3 in ZnO, though changes over 0.2 eV within a host all had the right sign. Ten widths in GaN were within 11% on average, but their order was unreliable.", "cross_sections": "Missed badly. 30 of 44 got a value. The 16 that release under three times their relaxation energy were off by a median factor of 10, and by up to 10⁵. The other 14 were off by a median factor of about 6,000, and by up to 10¹⁰ or more, nearly all too low, as were all 7 at attractive centres.", "barriers": "Missed. The cross-sections' own had a value for only 11, which missed by 0.02 eV on average, or as much as their size. Of the 16 classical barriers on the curves, 8 were under 0.1 eV, and the rest were 0.12 to 2.3 eV. So a high barrier or a small cross-section here doesn't show that the real capture is slow."}, "known_error": "A random sample, of 69 levels of 25 defects, was repeated in HSE06 in a cell about twice as large, at one k-point. In gaps over 2 eV the levels moved by 0.3% of the gap on average, the relaxation energies by 1.5% of their mean and the barriers by 5% of theirs. In narrower gaps those were 1.3%, 7% and 27%, the last mostly in a few cases. Cross-sections typically moved under twofold, but at worst by over 10⁵ (in Ge). By the later, fuller set of those repeats, about one in nine distances between the minima, and one in seven Huang–Rhys factors, moved by 10% or more. Searching 26 crossings in all coordinates changed their barriers by about 20% of their mean, and lowered 5 by over 0.1 eV. In a small cell, VASP's HSE06 repeated 172 sums of the two relaxation energies to 0.3% of their mean in the wider gaps, and to 0.5% in the narrower. In one more it ended in another electronic state, and was 55% higher. A barrier that rests on an extended curve is rough. Searching 47 defects again, with three times the random moves, found a state that was over 0.1 eV lower at 5 of their 154 stable charges (3%), all in oxides.", "definitions": "Q is the mass-weighted distance along the straight line from the higher charge's minimum (x = 0) to the lower's (x = 1). A charge's relaxation energy is its energy at the other's structure above its own minimum. Its phonon energy is from the cell's curvature along Q about that minimum, and its Huang–Rhys factor counts the phonons in its relaxation. A barrier on the curves is the least classical energy at which the two states meet, with the carrier at its band's edge. Tunnelling or a crossing off the line can make a real activation energy far lower, and a repulsive centre's field adds to it. Marcus's is (released − λ)²/4λ, for the mean relaxation energy λ, where the two are within twofold. A capture is inverted if it releases more than the final charge's relaxation energy. Light's energies are vertical ones, between the level and that band's edge. They're given where they lie in the gap and both charges keep the carrier on the defect, and don't show that it glows. A width is at half height, for a Gaussian. It takes one vibration along the line for all those in the cell, and so is narrower than they would give wherever soft and stiff ones both take part. A cross-section is for direct capture by many phonons alone, into one final structure, and is the coefficient over √(3kT/m), with the density-of-states mass. It leaves out capture through excited or hydrogen-like states, other vibrations, Auger capture and light, so a real one can be far larger. The carrier is taken to be in its band, though many oxides trap holes by themselves. A host's atom between the sites, with an empty site beside it, has sometimes just swung aside by about 1 Å, with its bonds whole. A small v is a vacancy.", "notes_with_values_in_HSE06_unless_they_name_another_method": ["Some of these results are doubtful; see the notes after them."], "band_gap_eV": {"HSE06": 5.29, "DD-r²SCAN": 5.59, "HISS": 6.02, "r²SCAN": 4.36}, "level_above_valence_band_eV": {"HSE06": 3.46, "DD-r²SCAN": 3.57, "HISS": 3.79, "r²SCAN": 3.0}, "distance_between_the_minima_u½Å": {"HSE06": 1.07, "DD-r²SCAN": 1.05, "HISS": 1.09, "r²SCAN": 1.01}, "longest_move_of_an_atom_Å": {"HSE06": 0.11, "DD-r²SCAN": 0.11, "HISS": 0.11, "r²SCAN": 0.1}, "states": [{"charge": 0, "net_spin_μB": 2, "structure_in_HSE06": "One Pd lies on a 4-fold site of C, with 7 C at 1.85 to 2.50 Å.", "relaxation_energy_eV": {"HSE06": 0.22, "DD-r²SCAN": 0.22, "HISS": 0.24, "r²SCAN": 0.19}, "phonon_energy_meV": {"HSE06": 40, "DD-r²SCAN": 41, "HISS": 41, "r²SCAN": 41}, "Huang_Rhys_factor": {"HSE06": 5.3, "DD-r²SCAN": 5.3, "HISS": 5.7, "r²SCAN": 4.8}}, {"charge": -1, "net_spin_μB": 3, "structure_in_HSE06": "One Pd lies on a 4-fold site of C, with 12 C at 1.87 to 2.58 Å. Only an atom's twelve nearest neighbours are counted, and others may be as near as the last.", "relaxation_energy_eV": {"HSE06": 0.2, "DD-r²SCAN": 0.2, "HISS": 0.22, "r²SCAN": 0.18}, "phonon_energy_meV": {"HSE06": 38, "DD-r²SCAN": 39, "HISS": 39, "r²SCAN": 38}, "Huang_Rhys_factor": {"HSE06": 5.2, "DD-r²SCAN": 5.2, "HISS": 5.6, "r²SCAN": 4.7}}], "electron_capture": {"reaction": "Pd_C(0) + e⁻ → Pd_C(-1)", "centre": "neutral", "energy_released_eV": {"HSE06": 1.84, "DD-r²SCAN": 2.01, "HISS": 2.23, "r²SCAN": 1.36}, "barrier_on_the_curves_eV": {"HSE06": "over 2.5", "DD-r²SCAN": "over 2.5", "HISS": "over 2.5", "r²SCAN": "over 2.5"}, "Marcus's_barrier_eV": {"HSE06": "over 2.5", "DD-r²SCAN": "over 2.5", "HISS": "over 2.5", "r²SCAN": 1.86}, "emitted_light_eV": {"HSE06": 1.64, "DD-r²SCAN": 1.81, "HISS": 2.01, "r²SCAN": 1.18}, "its_width_at_0_K_eV": {"HSE06": 0.2, "DD-r²SCAN": 0.2, "HISS": 0.21, "r²SCAN": 0.19}, "absorbed_light_that_frees_the_carrier_eV": {"HSE06": 2.05, "DD-r²SCAN": 2.23, "HISS": 2.46, "r²SCAN": 1.55}, "doubts_on_the_cross_section": "In HSE06 the capture releases over three times its relaxation energy, where one vibration gives far too little, and other routes usually take over.", "direct_multiphonon_cross_section_at_300_K_cm²": {"HSE06": "under 1e-24", "DD-r²SCAN": "under 1e-24", "HISS": "under 1e-24", "r²SCAN": "under 1e-24"}, "in_HSE06": {"coupling_eV_per_u½Å": 0.044, "coupling_taken_at": "Pd_C(0)", "Sommerfeld_factor_at_300_K": 1.0}}, "hole_capture": {"reaction": "Pd_C(-1) + h⁺ → Pd_C(0)", "centre": "attractive", "energy_released_eV": {"HSE06": 3.46, "DD-r²SCAN": 3.57, "HISS": 3.79, "r²SCAN": 3.0}, "barrier_rests_on_an_extended_curve_in": "HSE06, DD-r²SCAN, HISS and r²SCAN", "barrier_on_the_curves_eV": {"HSE06": "over 2.5", "DD-r²SCAN": "over 2.5", "HISS": "over 2.5", "r²SCAN": "over 2.5"}, "Marcus's_barrier_eV": {"HSE06": "over 2.5", "DD-r²SCAN": "over 2.5", "HISS": "over 2.5", "r²SCAN": "over 2.5"}, "emitted_light_eV": {"HSE06": 3.24, "DD-r²SCAN": 3.36, "HISS": 3.56, "r²SCAN": 2.8}, "its_width_at_0_K_eV": {"HSE06": 0.22, "DD-r²SCAN": 0.22, "HISS": 0.23, "r²SCAN": 0.21}, "absorbed_light_that_frees_the_carrier_eV": {"HSE06": 3.66, "DD-r²SCAN": 3.77, "HISS": 4.01, "r²SCAN": 3.17}, "doubts_on_the_cross_section": "In HSE06 the capture releases over three times its relaxation energy, where one vibration gives far too little, and other routes usually take over. An attractive centre often captures much faster through its hydrogen-like states.", "direct_multiphonon_cross_section_at_300_K_cm²": {"HSE06": "under 1e-24", "DD-r²SCAN": "under 1e-24", "HISS": "under 1e-24", "r²SCAN": "under 1e-24"}, "in_HSE06": {"coupling_eV_per_u½Å": 0.022, "coupling_taken_at": "Pd_C(0)", "Sommerfeld_factor_at_300_K": 16.0}}, "agreement_between_methods": {"the_level_lies": {"in the gap's upper half": "HSE06, DD-r²SCAN, HISS and r²SCAN"}, "the_lower_barrier_on_the_curves_is": {"neither, within 0.05 eV or both too high": "HSE06, DD-r²SCAN, HISS and r²SCAN"}, "the_electron's_capture_is": {"inverted": "HSE06, DD-r²SCAN, HISS and r²SCAN"}, "the_hole's_capture_is": {"inverted": "HSE06, DD-r²SCAN, HISS and r²SCAN"}, "range_of_λ_among_the_hybrids_as_percent_of_its_mean": 10}, "atoms_in_HSE06": {"orbital_that_takes_the_carrier": "By Löwdin's projections at x = 0.5 and one k-point, which can make like atoms differ, it has 36% on C1 (mostly p) and 26% on Pd1 (mostly d), and 3% on the half of the atoms that is furthest from the defect.", "bonds_and_near_distances_that_change_most_Å_from_0_to_-1": ["C6–Pd1 2.496 → 2.575", "C5–Pd1 2.496 → 2.575", "C7–Pd1 2.496 → 2.575", "C10–Pd1 2.626 → 2.576", "C9–Pd1 2.626 → 2.576", "C8–Pd1 2.626 → 2.576"], "columns": "atom | place at x = 0, in Å from the defect's middle | move to x = 1, in Å | moments at x = 0 and 1, in μB", "nearest_atoms": ["Pd1 | 0.00 0.00 0.00 | 0.05 -0.05 -0.05 | 0.55 0.92", "C1 | 1.07 -1.07 -1.07 | 0.06 -0.06 -0.06 | -0.01 0.24", "C2 | 1.17 1.02 1.02 | -0.04 0.01 0.01 | 0.24 0.24", "C3 | -1.02 -1.17 1.02 | -0.01 0.04 0.01 | 0.24 0.24", "C4 | -1.02 1.02 -1.17 | -0.01 0.01 0.04 | 0.24 0.24", "C5 | 0.08 1.76 1.76 | -0.01 0.01 0.01 | 0.01 0.03", "C6 | -1.76 -0.08 1.76 | -0.01 0.01 0.01 | 0.01 0.03", "C7 | -1.76 1.76 -0.08 | -0.01 0.01 0.01 | 0.01 0.03", "C8 | 0.06 -1.86 -1.86 | 0.01 -0.01 -0.01 | 0.01 0.03", "C9 | 1.86 -0.06 -1.86 | 0.01 -0.01 -0.01 | 0.01 0.03", "C10 | 1.86 -1.86 -0.06 | 0.01 -0.01 -0.01 | 0.01 0.03"]}, "curves_in_HSE06": {"columns": "x | Q in u½Å | the cell's energy in eV above its own minimum, of Pd_C(0) | of Pd_C(-1). Brackets mark a point that the curve leaves out, as one charge's electrons are changing their state there or before it, and a dash one that wasn't obtained.", "points": ["-3.33 | -3.56 | 2.597 | 3.733", "-2.45 | -2.62 | 1.401 | 2.375", "-1.62 | -1.73 | 0.606 | 1.369", "-0.80 | -0.85 | 0.145 | 0.644", "0.00 | 0.00 | 0.000 | 0.199", "0.25 | 0.27 | 0.014 | 0.112", "0.50 | 0.53 | 0.055 | 0.050", "0.75 | 0.80 | 0.122 | 0.012", "1.00 | 1.07 | 0.215 | 0.000", "1.84 | 1.97 | (0.263) | 0.139", "2.75 | 2.93 | – | 0.599", "3.67 | 3.92 | – | 1.404", "4.62 | 4.94 | – | 2.611"]}, "host_crystal": {"primitive_cell_Å": ["0.0000 1.7799 -1.7799", "-1.7799 -1.7799 0.0000", "0.0000 1.7799 1.7799"], "supercell_matrix": [[-3, 0, 3], [-3, 0, -3], [-3, -6, -3]], "nearest_image_Å": 10.7, "means_over_directions_in_r²SCAN": {"optical_permittivity": 5.78, "static_permittivity": 5.78}, "masses_of_one_band_and_valley_in_HSE06": {"electron": {"density_of_states": 0.48, "harmonic_mean": 0.37}, "hole": {"density_of_states": 0.61, "harmonic_mean": 0.33}}}, "notes_on_the_results": {"notes_with_values_in_HSE06_unless_they_name_another_method": ["In the search for starts Pd_C(0) had another spin within 0.1 eV, so its spin is undecided."]}, "run_times": ["HSE06 relaxation and search for lower electronic states in our DFT code, 3 runs (216 atoms): 27 to 33 s each on one H100.", "HSE06 in our DFT code: both charges' relaxations, the points of both curves, and the searches for lower electronic states (216 atoms): 216 s on one H100.", "HSE06 relaxation of the perfect supercell, and band edges in the primitive cell, in our DFT code (216 atoms): 9 s on one H200.", "HSE06 electron–phonon couplings with the band edges in our DFT code (216 atoms): 138 s on one H100.", "DD-r²SCAN in our DFT code: both charges' relaxations, the points of both curves, and the searches for lower electronic states (216 atoms): 238 s on one H100.", "DD-r²SCAN relaxation of the perfect supercell, and band edges in the primitive cell, in our DFT code (216 atoms): 15 s on one H200.", "HISS in our DFT code: both charges' relaxations, the points of both curves, and the searches for lower electronic states (216 atoms): 350 s on one H100.", "HISS relaxation of the perfect supercell, and band edges in the primitive cell, in our DFT code (216 atoms): 27 s on one H200.", "r²SCAN in our DFT code: both charges' relaxations, the points of both curves, and the searches for lower electronic states (216 atoms): 1,360 s on 32 vCPUs (AMD EPYC 9755).", "r²SCAN relaxation of the perfect supercell, and band edges in the primitive cell, in our DFT code (216 atoms): 27 s on 32 vCPUs (Intel Xeon)."]}